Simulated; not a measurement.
{"formula": "Ca2Co12P7", "space_group": "P-6", "property": "surface energy and work function", "of": {"face": "(1 0 -1 0)", "terminations": ["CoP, with Co at 0.20 Å beneath it as cut", "Co, with P at 0.22 Å and Ca at 0.47 Å beneath it as cut"]}, "method": {"name": "r²SCAN on a slab", "program": "dft", "known_error": "In our r²SCAN tests on four faces of Fe and Ni, work functions were 0.25 to 1.0 eV too low, and Fe's mean surface energy matched measurement; other magnets' are untested."}, "notes": ["The slab was started in the crystal's magnetic order, and no other was tried at the face.", "The surface stress is rough: in our test on one face of a metal, it went from 0.8 to 1.9 N/m with the mesh and the thickness.", "The moments are sizes, for each element's outermost atoms, however deep those lie. Each is within a sphere whose radius is about 0.4 of its atom's shortest bond, so a change in that bond at the face changes the value by that alone.", "The cut breaks 21.8 Co–Co (2.63 to 2.76 Å), 18.7 Co–P (2.12 to 2.58 Å) and 6.2 Ca–P (2.79 Å) bonds per nm², for the two new faces together.", "The slab's two sides differ, so its energy and stress are their means, and any pair of numbers is in the order of the terminations.", "The slab is bare and stoichiometric. A learned potential (PET-OMat) chose its cut and starting positions, from which r²SCAN relaxed it, with its middle held. A reconstruction may have been missed, and no other thickness was tried.", "The remaining notes are on the crystal's structure and ground state.", "r²SCAN can give a metal moments that are too large, or that the real one lacks, and can choose the wrong order."], "structure": {"cell": {"a": 8.929, "c": 3.592}, "sites": [["Ca", "1a", 0, 0, 0], ["Ca", "1d", "1/3", "2/3", 0.5], ["Co", "3j", 0.093, 0.391, 0], ["Co", "3j", 0.3938, 0.2166, 0], ["Co", "3k", 0.0505, 0.7647, 0.5], ["Co", "3k", 0.5476, 0.1246, 0.5], ["P", "1e", "2/3", "1/3", 0], ["P", "3j", 0.0794, 0.6347, 0], ["P", "3k", 0.264, 0.0428, 0.5]], "relaxed_in": "r²SCAN", "starting_structure": "a measured one from the Crystallography Open Database", "slab": {"atoms": 42, "thickness_A": 15.5, "surface_cell": {"a": 3.59, "b": 8.93, "gamma": 90.0}}}, "values": {"mean_surface_energy_J_per_m2": 1.71, "work_function_eV": [4.63, 3.51], "mean_tensile_surface_stress_averaged_over_directions_N_per_m": 0.8, "outer_atoms_move_out_from_slab_middle_A": [{"Co": -0.26, "P": -0.02}, {"Co": -0.12}], "moment_within_spheres_of_topmost_atoms_μB": [{"Co": 1.54}, {"Co": 1.43}], "their_moment_within_spheres_in_the_crystal_μB": [{"Co": 1.36}, {"Co": 0.46}]}, "ground_state": {"method": "r²SCAN", "program": "dft", "energy_above_hull_meV_per_atom": 0, "magnetic_order": "ferromagnetic"}, "run_times": {"this_property": ["The learned potential PET-OMat, first guess at the structure, which DFT may not use (21 atoms): 8 s on 4 vCPUs (Intel Xeon).", "The learned potential PET-OMat, screening and relaxations of candidate slabs, 5 runs: from 43 s to 3.8 min (both of those: at most 96 atoms, 1 face) on 16 vCPUs (AMD EPYC), summing to 12 min.", "r²SCAN relaxation in a fixed cell, 4 runs (spin-polarised, cell with vacuum): from 4.3 min (63 atoms, 25 k-points, 7 steps) to 8.3 min (63 atoms, 33 k-points, 7 steps) on 16 vCPUs (AMD EPYC), summing to 25 min.", "r²SCAN single point, 4 runs (spin-polarised, cell with vacuum): from 2.6 min (63 atoms, 49 k-points) to 7.7 min (63 atoms, 64 k-points) on 16 vCPUs (AMD EPYC), summing to 22 min.", "r²SCAN single point, 3 runs (21 atoms, spin-polarised): from 94 s (931 k-points) to 4.5 min (1,008 k-points) on 16 vCPUs, summing to 8.4 min.", "Together these used 18 vCPU-hours.", "These runs were for 4 cuts of its faces together."]}}